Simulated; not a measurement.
{"formula": "NpOBr", "space_group": "P4/nmm", "property": "relaxed structure and formation energy", "method": {"name": "r²SCAN+rVV10", "program": "dft", "known_error": "On compounds of Pa to Cm in our tests, with or without rVV10, it missed over 50 measured formation enthalpies by 0.07 to 0.08 eV per atom and 147 volumes by 2.2% on average."}, "notes": ["A learned potential took the relaxation's first steps, and DFT finished it. No distortion of lower symmetry was looked for, except any that an order of spins or orbitals brings, so the crystal may be unstable against one.", "The values with spin–orbit coupling rest on a further run, with no atom moved and the spins started along c. All the others leave it out. With Pa to Cm we haven't tested the coupling's effect on the formation energy against measurement, and it can differ much between functionals and between programs.", "The hull is built from a list of measured and predicted phases of these elements, in the same method. Most of those were relaxed by a learned potential and then loosely by DFT, which in a few left the potential's cell as it was.", "In our tests the cohesive energies of Th to Cm missed by up to 1 eV per atom.", "The formation energy is relative to α-Np, O₂ molecules and solid Br₂.", "Our list of phases has no other structure of this formula, so none was compared.", "A partly filled 5f shell has several states in r²SCAN, and a calculation can end in one that is up to 0.1 eV per atom above the lowest, with another gap and another ranking of the magnetic orders.", "The moments on neptunium are the spins alone, without the orbital moment, which opposes the spin and is usually as large or larger. The real moments on neptunium, and their order, may be quite different, or they may vanish.", "Neptunium has no stable isotope, so this crystal is radioactive.", "Its gap is called direct or indirect in the zone of the magnetic cell, which is twice as large as the crystal's primitive cell and folds its bands. r²SCAN puts the filled 5f levels of neptunium too high and the empty ones too low, so the real gap may be much wider than r²SCAN's, as it was by 1.5 to 2 eV in our tests of three dioxides.", "With spin–orbit coupling a gap in r²SCAN+rVV10 is usually too narrow, so it needn't be nearer the real one than the gap without.", "r²SCAN+rVV10 can choose the wrong magnetic order, or give one to a crystal that really has none."], "caution": "Some of these results are doubtful; see the notes after them.", "values": {"formation_energy_eV_per_atom": -2.926, "energy_above_hull_meV_per_atom": 0, "cohesive_energy_eV_per_atom": 6.01, "band_gap_eV": 1.34, "gap_is_direct": false, "least_direct_gap_eV": 1.42, "density_g_per_cm3": 9.33, "volume_Å3_per_atom": 19.76, "magnetic_order": "antiferromagnetic", "kind_of_order_is_decided_in_this_method": false, "net_moment_μB_per_formula_unit": 0.0, "formation_energy_with_spin_orbit_eV_per_atom": -2.848, "band_gap_with_spin_orbit_eV": 1.2, "dimensions_of_bonding": 3, "is_polar": false, "nearest_neighbours_Å": {"Np–O": 2.34, "Np–Br": 3.22}, "neighbours": {"Np": "4 O at 2.34 Å and 5 Br (4 at 3.22 and 1 at 3.39 Å) [1 more Br at 3.70 Å]", "O": "4 Np at 2.34 Å", "Br": "5 Np (4 at 3.22 and 1 at 3.39 Å)"}, "shortest_distances_of_other_pairs_Å": {"Np–Np": 3.68}, "lowest_mixture_of_other_formulas": [{"formula": "Np2O3", "space_group": "Ia-3", "share_of_atoms": 0.556, "formation_energy_eV_per_atom": -3.378, "structure_is_by_analogy": true}, {"formula": "NpBr3", "space_group": "P6_3/m", "share_of_atoms": 0.444, "formation_energy_eV_per_atom": -1.952, "structure_is_from": "the Materials Project"}], "energy_above_that_mixture_meV_per_atom": -182}, "structure": {"origin_choice": 2, "cell": {"a": 4.091, "c": 7.086}, "sites": [["Np", "2c", 0.25, 0.25, 0.1604], ["O", "2a", 0.75, 0.25, 0], ["Br", "2c", 0.25, 0.25, 0.6387]], "relaxed_in": "r²SCAN+rVV10", "before_relaxation": {"source": "a calculated one from the Alexandria database", "space_group": "P4/nmm", "origin_choice": 2, "cell": {"a": 3.92, "c": 8.98}, "sites": [["Np", "2c", 0.25, 0.25, 0.1351], ["O", "2a", 0.75, 0.25, 0], ["Br", "2c", 0.25, 0.25, 0.684]]}}, "notes_on_the_results": {"notes": ["The crystal's relaxation moved far from the starting structure.", "Through its 4 O and 5 Br, Np shares faces with 4 Np, edges with 8 Np, and corners with 4 Np.", "The crystal's strongest bonds, judged by their lengths, formed layers before its relaxation, and now form a three-dimensional network. A bond that joins them, Np–Br, has shortened from 4.93 to 3.39 Å.", "The magnetic order is undecided, since the states that were compared may fill their orbitals differently.", "Relaxing the crystal in its magnetic order failed or led to another order, so its structure is not its own minimum.", "An earlier run with moments ended about 12 meV per atom below the ground state that is given, in a state of the electrons that the final runs didn't find again. So the crystal's energy is probably too high by about that, and the differences between its magnetic orders are in doubt."]}, "run_times": {"relaxation_and_ground_state": ["The learned potential PET-OMat, first guess at the structure, which DFT may not use (6 atoms): 8 s on 4 vCPUs (AMD EPYC).", "r²SCAN+rVV10 single point, 20 runs (spin-polarised): from 19 s (6 atoms, 128 k-points, light settings) to 91 s (6 atoms, 300 k-points) on 4 vCPUs (Intel Xeon), summing to 16 min.", "r²SCAN+rVV10 single point, 7 runs (spin-polarised): from 18 s (12 atoms, 72 k-points, light settings) to 90 s (12 atoms, 168 k-points) on 16 vCPUs (Intel Xeon), summing to 5.4 min.", "r²SCAN+rVV10 relaxation, 6 runs (spin-polarised): from 30 s (6 atoms, 384 k-points, 4 steps) to 5.7 min (6 atoms, 294 k-points, 15 steps) on 16 vCPUs (Intel Xeon), summing to 18 min.", "r²SCAN+rVV10 relaxation (12 atoms, 168 k-points, spin-polarised, 10 steps): 6.6 min on 32 vCPUs (Intel Xeon).", "r²SCAN+rVV10 single point with band energies, 4 runs (12 atoms, spin-polarised): from 21 s (45 k-points, bands at 17 k-points) to 67 s (168 k-points, bands at 48 k-points) on 16 vCPUs (Intel Xeon), summing to 3.0 min.", "r²SCAN+rVV10+SOC single point with band energies, 2 runs (12 atoms, 45 k-points): 3.6 min (bands at 17 k-points) and 12 min (with a search for the band edges over many further k-points) on 16 vCPUs (Intel Xeon).", "Together these used 16 vCPU-hours."]}}